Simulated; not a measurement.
{"step": "Al(CH3)2Cl* → Al(CH3)Cl* + CH3*", "covered_by": "(Cp)*, 7 in the cell, or 3.8 a nm²", "abbreviations": {"Cp": "cyclopentadienyl, C5H5"}, "face": "θ-CuAl₂(001)", "about": "Part of a network of reactions for the thermal atomic layer deposition of CuAl2 on itself. The slab was cut from the crystal at rev-vdW-DF2's lattice (a = 6.044, c = 4.870 Å), and is 7.1 Å thick, with its lowest 55% of atoms held and Al outermost. In rev-vdW-DF2 it had the lowest surface energy of 29 endings of 9 low-index faces that aren't polar, each in its smallest cell, at chemical potentials midway between those of the film's equilibria with its two neighbouring solids. In rev-vdW-DF2's tests of this slab with Cl, CO and an adatom, a finer k-mesh than the energies' moved an energy of adsorption by up to 0.07 eV (5.8%), a wider cell (where the site was the same) by 0.02 eV (1.8%), and more held layers by 0.10 eV (8.0%), where the percentages are of those energies' mean size. The film is taken to be this form of the crystal, though it may grow in another, or be amorphous.", "method": "Plane-wave PAW DFT in our DFT code. rev-vdW-DF2 made the structures and vibrations, from starts that learned potentials proposed, and r²SCAN+rVV10, optB88-vdW and RPBE are single points on those structures. optB88-vdW is close kin to rev-vdW-DF2, so their agreement shows little. RPBE has no dispersion, so it binds large fragments too weakly, to the slab and to each other. A star marks what is adsorbed. Energies are electronic, with no zero-point energy unless they say so. PET-MAD ran with D3 dispersion. The slab is Al80Cu30, with its lowest 60 atoms held, in a cell of 1.83 nm² by 25 Å, with a dipole correction. Its k-mesh is 2×2 shifted for structures and 3×3 for energies, which are extrapolated from a Gaussian smearing of 0.2 eV. Each energy had a search for lower electronic states. rev-vdW-DF2's also tested for a magnet, and the other methods have spin only where it found one. In a bond or a structure the slab's atoms are marked (s) and the layer's (l), and z is from the slab's highest atom under the layer alone. Atoms count as bonded within 1.22 times the sum of their covalent radii plus 0.1 Å, and hollows of different stacking aren't told apart. Wavenumbers are with the slab held still, so by the reduced mass the stretch of a bond to one of its atoms is too low, by up to about half where that atom is much the lighter. The layer is held still too, so the stretch of a heavy atom's bond to one of its light atoms can be several times too low. The layer's copies are spectators, and whatever the equation names is added to them. Every structure has that same count, which stay whole on the slab but are arranged anew, and its energy is taken against the layer alone, as its own search arranged it, which needn't be the lowest way. What is added can squeeze the spectators into the rest of a small cell, which can cost more than on a wide face at this coverage. Only a metal atom that is added, bare or in a complex, may bond to spectators, and not if one of its ligands is their like. Any other bond to one counts as another species, and so as another step. Whether such a layer would form, or last at a process's temperature, isn't tested here. Each reactant and product is at its lowest found, in a cell of its own with the whole layer. But Al(CH3)2Cl* was sought by landing the free molecule, so a lower form may lie behind a barrier. A path may pass through such a form, and the values still count from the given one.", "the_layer_alone_in_rev-vdW-DF2": {"copies_by_their_bonds": {"C to 1 Al (×3)": 3, "C to 1 Al (×2)": 2, "C to 1 Al": 2}, "it_rebuilds_the_face": "It moves atoms of the slab by up to about 0.9 Å."}, "search": "The learned potential PET-MAD began 18 scans and 40 guesses with the bonds half made, tried tops in 64 further arrangements of the spectators, and refined the lowest. Another search began from a low pose of Al(CH3)2Cl* that DFT had relaxed. DFT tried only the lowest few paths, and a lower one may exist. Moves between sites, of the spectators too, are taken to be faster than the step.", "known_errors": ["Against 15 barriers of small molecules on Ru, Rh, Ir and NiAl, derived from measurements (three are those of functionals that match molecular beams, one of them RPBE), the mean absolute error was 0.41 eV (46% of the mean size) in rev-vdW-DF2, 0.50 (55%) in r²SCAN+rVV10, 0.35 (39%) in optB88-vdW and 0.16 (18%) in RPBE. On average rev-vdW-DF2 put the 7 from the gas 0.56 eV (77%) too low, the 5 splittings on the surface 0.29 eV (31%) too low and the 3 recombinations 0.28 eV (22%) too high. In rev-vdW-DF2, 29 differences between them of over 0.2 eV (0.87 on average) were 58% off, and 86% had the right sign. So rev-vdW-DF2 missed our pass mark (0.2 eV and 25%, with differences under 50% off and 85% right in sign). RPBE met it. Trends between faces are barely tested. No measured case had a halogen, a precursor or a large ligand, or was on Mo or a silicide.", "In all 26 whole reactions that were checked against tabulated enthalpies (of metal halides, carbonyls and RuO₄), all four methods put the way from the gaseous precursor to the film too far uphill, by a mean 1.6 to 1.9 eV a molecule (47% to 57% of the mean size). Their spread doesn't show this error, and how it's shared among the steps is unknown.", "That check is of clean faces. Among spectators only two values were checked, water's binding among O on Ru and CO's barrier to burning among O on Rh (with 0.44 of a layer, against the measured 0.5), and the mean absolute error was 0.18 eV (20% of the mean size) in rev-vdW-DF2, 0.33 (37%) in r²SCAN+rVV10, 0.18 (21%) in optB88-vdW and 0.27 (30%) in RPBE. These are too few for a pass.", "A lower arrangement may exist. A fragment that is no step's reactant has seldom had such a start.", "Of 161 random states and tops on covered faces, a search twice as long from another seed found one lower by over 0.1 eV for 29 (18%), by 1.12 eV at most, and only a higher one for 25. It found one for 1 of the 2 that had none.", "In 14 random cases with no spin in the narrower cells, VASP's r²SCAN+rVV10 gave the saddles' heights over their two ends within 0.008 eV of this program's on average (1.0% of their mean size), and 0.04 eV at worst."], "outcome": "The top is a saddle that was converged on DFT's forces, with a negative curvature along its mode. DFT relaxations from its two sides gave the structures before and after it. Those could stop at 0.05 eV/Å, so either may be a shelf and no true minimum.", "top_above_the_reactants_eV": {"covered": {"rev-vdW-DF2": 1.56, "r²SCAN+rVV10": 1.65, "optB88-vdW": 1.59, "RPBE": 2.37, "range": "0.81 eV, 45% of their mean size (0.09 eV without RPBE)"}, "clean": {"rev-vdW-DF2": 0.34, "r²SCAN+rVV10": 0.31, "optB88-vdW": 0.4, "RPBE": 0.44}}, "top_above_the_free_molecule_eV": {"covered": {"rev-vdW-DF2": 0.67, "r²SCAN+rVV10": 0.64, "optB88-vdW": 0.56, "RPBE": 2.3, "range": "1.74 eV, 167% of their mean size (0.11 eV without RPBE)", "signs": "agree"}, "clean": {"rev-vdW-DF2": -0.98, "r²SCAN+rVV10": -1.14, "optB88-vdW": -0.99, "RPBE": -0.13}}, "rise_of_the_top_from_the_clean_face_eV": {"rev-vdW-DF2": 1.66, "r²SCAN+rVV10": 1.78, "optB88-vdW": 1.55, "RPBE": 2.43, "range": "0.88 eV, 47% of their mean size (0.23 eV without RPBE)", "signs": "agree"}, "rates": {"about": "By transition-state theory, at kT/h over the highest in free energy of the top and the two sides, with no tunnelling, diffusion or count of equivalent paths. Where two fragments meet, a constant is per site, and is to be multiplied by both coverages. The adsorbate's atoms vibrate harmonically on a rigid slab, with imaginary modes and those under 50 cm⁻¹ raised to that, which understates the entropy of what is loosely bound. They leave out the layer's own vibrations and the entropy of its arrangements. The products apart have no energy here, so no rise to them is counted.", "°C": [200, 300, 400], "forward": {"rev-vdW-DF2_zero_point_change_to_the_top_eV": 0.01, "rev-vdW-DF2_prefactor_over_the_top_at_300_°C_per_s": "8.6e+10", "log10_rate_constant_per_s": {"rev-vdW-DF2": [-5.8, -2.9, -0.8], "r²SCAN+rVV10": [-6.7, -3.6, -1.5], "optB88-vdW": [-6.0, -3.1, -1.0], "RPBE": [-14.4, -10.0, -6.9], "range": [8.6, 7.1, 6.1], "range_without_RPBE": [0.9, 0.7, 0.7]}}, "from_the_gas": {"about": "Of an ideal gas that is trapped at every collision, and then either leaves or takes this step, on 15 sites a nm². It assumes a free way to where the path begins, which may be a ready hole in the layer, so the real chance may be orders of magnitude lower.", "collisions_per_site_and_s_at_10_Pa": [8400.0, 7600.0, 7000.0], "log10_chance_per_collision_if_the_way_in_is_free": {"rev-vdW-DF2": [-14.4, -12.9, -11.9], "r²SCAN+rVV10": [-14.1, -12.7, -11.7], "optB88-vdW": [-13.1, -11.9, -11.0], "RPBE": [-31.7, -27.2, -24.1], "range": [18.6, 15.3, 13.1], "range_without_RPBE": [1.3, 1.0, 0.9]}}}, "in_rev-vdW-DF2": {"apart": {"Al(CH3)2Cl*": "it lies clear of the slab; Al to a spectator's C", "CH3*": "C to 1 Al"}, "along_the_path": {"before": {"eV_against_the_top_on_the_structures_mesh": -0.16, "parting_Al1–C2_Å": 2.06, "bonded": "Al to 2 Al; C to 1 Al; Cl to 1 Al"}, "top": {"eV_against_the_top_on_the_structures_mesh": 0.0, "parting_Al1–C2_Å": 2.54, "bonded": "Al to 1 Al; C to 1 Al; Cl to 1 Al"}, "after": {"eV_against_the_top_on_the_structures_mesh": -0.14, "parting_Al1–C2_Å": 3.32, "bonded": "Al to 1 Al; C to 1 Al; Cl to 1 Al; Al to a spectator's C"}}, "at_the_top": {"bonds_to_the_slab_Å": {"Al1–Al(s)": [2.56], "C2–Al(s)": [2.01], "Cl10–Al(s)": [2.43]}, "own_bonds_Å": {"Al1–C2": 2.54, "Al1–C6": 1.97, "Al1–Cl10": 2.28}, "bader_charge_e": -1.15, "bader_charges_e": {"Al1": 1.19, "C2": -0.82, "C6": -0.71, "Cl10": -0.88}, "work_function_eV": {"the_layer_alone": 4.17, "with_it": 4.31}, "wavenumbers_cm-1": "79i 77 102 124 143 149 170 182 222 297 329 359 447 496 617 627 655 660 1158 1180 1385 1399 1401 1409 2893 2931 2955 3005 3014 3024", "to_the_nearest_spectators_Å": ["H4–H(l) 1.87", "H4–C(l) 2.37", "Cl10–H(l) 2.46"], "structure_Å": "Al1 0.00 0.00 2.03; C2 -1.72 -1.84 1.67; H3 -2.16 -0.86 1.93; H4 -2.55 -2.53 1.89; H5 -0.97 -2.14 2.42; C6 -0.46 0.27 3.93; H7 -1.44 0.77 4.03; H8 0.29 0.87 4.47; H9 -0.53 -0.71 4.43; Cl10 1.44 -1.76 1.93; Al(s) -0.26 1.07 -0.28; Al(s) -1.37 -2.20 -0.27; Al(s) 2.06 -1.72 -0.41; H(l) -4.24 -1.75 1.93; C(l) -4.03 -3.84 3.20; H(l) 3.51 -1.96 3.25"}}, "notes": ["Al(CH3)2Cl* is bound differently on the clean face (Al to 2 Al; Cl to 1 Al), so the two faces' values are of unlike states.", "Some of the clean face's values are from a cell of another width."], "doubts": ["Some of these results are doubtful; see the notes after them."], "notes_on_the_results": {"doubts": ["Al(CH3)2Cl*, with the layer, moves an atom of the slab by about 0.87 Å, so it doesn't simply lie on the face as that was cut.", "In rev-vdW-DF2 2 of 5 starts of Al(CH3)2Cl* didn't stay as they were. The lowest of those bonded to a spectator, or changed or pushed off one, 0.04 eV above the given state.", "CH3*, with the layer, moves an atom of the slab by about 0.93 Å, so it doesn't simply lie on the face as that was cut."]}, "run_times": ["a search for a fragment's layers with the learned potential PET-MAD (260 atoms): 10,960 s on 16 vCPUs (AMD EPYC).", "anneals by molecular dynamics, and relaxations with a learned potential, and not DFT (180 atoms): 95 s on one shared H100.", "relaxations with a learned potential, and not DFT (180 atoms): 2 s on one shared H100.", "rev-vdW-DF2 relaxation of a slab in our DFT code, 5 runs (180 atoms): 311 to 706 s each on 16 vCPUs (AMD EPYC).", "rev-vdW-DF2 single point on a slab in our DFT code, with a search for lower electronic states, 3 runs (180 to 190 atoms): 41 to 388 s each on 16 vCPUs (AMD EPYC).", "a search for a fragment's poses with the learned potential PET-MAD (120 atoms): 1,114 s on 16 vCPUs (AMD EPYC).", "a search for a step's saddles with the learned potential PET-MAD, 3 runs (120 to 190 atoms): 826 to 6,519 s each on 16 vCPUs (Intel Xeon).", "a search for a fragment's poses among spectators with the learned potential PET-MAD (190 atoms): 4,610 s on 16 vCPUs (AMD EPYC).", "rev-vdW-DF2 search for a saddle and its ends in our DFT code, with the learned potential PET-MAD choosing the steps, 2 runs (190 atoms): 527 to 1,337 s each on 16 vCPUs (AMD EPYC, Intel Xeon).", "r²SCAN+rVV10 single point on a slab in our DFT code, with a search for lower electronic states, 2 runs (180 to 190 atoms): 478 to 917 s each on 16 vCPUs (Intel Xeon).", "optB88-vdW single point on a slab in our DFT code, with a search for lower electronic states, 2 runs (180 to 190 atoms): 151 to 370 s each on 16 vCPUs (AMD EPYC, Intel Xeon).", "RPBE single point on a slab in our DFT code, with a search for lower electronic states, 2 runs (180 to 190 atoms): 90 to 99 s each on 16 vCPUs (AMD EPYC).", "rev-vdW-DF2 force constants of an adsorbate by finite differences in our DFT code, 2 runs (190 atoms): 796 to 2,285 s each on 16 vCPUs (AMD EPYC, Intel Xeon)."]}